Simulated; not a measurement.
{"formula": "Sr5Pt2Au", "space_group": "I4/mcm", "property": "plasma frequency and Fermi velocity", "method": {"name": "r²SCAN", "program": "The DFT code and BoltzTraP2 26.3.1", "known_error": "In our tests on 28 metals, its plasma frequencies missed the measured ones by 13% in the median and were mostly too high, most of all in the magnets Fe and FeSn, at 1.7 and 2.6 times the measured."}, "notes": ["BoltzTraP2 interpolated the bands from 728 irreducible k-points. The sums over the Fermi surface are at 300 K, without spin–orbit coupling. The plasma frequency is Drude's, unscreened. All electrons are taken to have one mean free path λ, which isn't calculated. Correlations that make electrons heavier are left out."], "structure": {"cell": {"a": 8.112, "c": 15.229}, "sites": [["Sr", "4c", 0, 0, 0], ["Sr", "16l", 0.1721, 0.6721, 0.1362], ["Pt", "8h", 0.3776, 0.8776, 0], ["Au", "4a", 0, 0, 0.25]], "relaxed_in": "r²SCAN", "starting_structure": "a calculated one from the Alexandria database"}, "values": {"plasma_frequency_eV": 2.33, "rms_fermi_velocity_1e5_m_per_s": 3.26, "resistivity_times_mean_free_path_1e-16_ohm_m2": 31.9, "lowest_plasma_frequency_eV": 2.2, "highest_plasma_frequency_eV": 2.56, "resistivity_times_mean_free_path_along_best_axis_1e-16_ohm_m2": 26.1, "resistivity_times_mean_free_path_along_worst_axis_1e-16_ohm_m2": 35.9}, "ground_state": {"method": "r²SCAN", "program": "dft", "energy_above_hull_meV_per_atom": 0, "magnetic_order": "none"}, "notes_on_the_results": {"notes": ["The plasma frequency is 2.20 eV in the ab plane and 2.56 along c, with a root mean square of 2.33. On their own k-mesh, these sums have 0.61 states per eV and atom at the Fermi level.", "The resistivity times λ is 35.9 × 10⁻¹⁶ Ω m² in the ab plane and 26.1 along c, with a harmonic mean of 31.9."]}, "run_times": {"this_property": ["r²SCAN single point with band energies, 9 runs (16 atoms, 5×5×5 k-mesh): from 11 s (bands at 20 k-points) to 58 s (bands at 728 k-points) on 16 vCPUs (AMD EPYC), summing to 5.5 min.", "BoltzTraP2, band interpolation and Boltzmann transport, 5 runs (16 atoms, 7 bands): from 3 s (20 irreducible k-points) to 7 s (728 irreducible k-points) on 4 vCPUs (AMD EPYC), summing to 20 s.", "Together these used 90 vCPU-minutes."]}}